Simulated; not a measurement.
{"series": "the reactions of one N vacancy (at N68, a vacancy of N) in a stack of SiO₂ on the polar faces of GaN, by the reagent", "what_changes": "the reagent", "about": "These values are gathered from the members' own records, and the series may have further members that aren't given here. A pair of members is compared in the methods that have both. The methods disagree on it if two put it in opposite orders, each by more than any stated margin, and it's otherwise too close to tell if one is within that margin. Signs are counted likewise. A percentage is null where the mean size is within the margin. Agreement between methods doesn't show that they're right.", "quantities": [{"quantity": "the barrier from the start, in eV", "methods_and_checks": ["Plane-wave PAW DFT, with waves that fade out about a cutoff of 510 eV and end at 561, the one k-point (¼, ¼, ¼) and 0.01 eV of Gaussian smearing. A learned potential proposed each route, and r²SCAN and HSE06 each relaxed its ends and its elastic band, unless a member's note says otherwise. The other hybrids are single points on HSE06's path, and the other functionals on r²SCAN's. Each member has its own lowest route, so the partner atoms can differ, as well as what the series changes. A route has a start and an end. Each is this route's own local minimum, with the reactants or the products side by side, and their lowest form can lie well under it. Against 10 measured activation energies of H₂'s reaction with dangling bonds and of the H's loss, with zero-point terms, HSE06 was 0.35 eV off on average (16% of their size). That missed our marks, but beat predicting no change between like cases. The others' mean misses were: HISS 0.36 eV (17%), r²SCAN 0.39 eV (18%). At the Si and Ge of a channel, its barriers counted from H₂ in the gas were on average 0.33 eV too low (21%), and its energies to free an H atom 0.48 eV too high (18%). Some of the measured barriers count from H₂ dissolved in the oxide, which could move that first error by 0.1 eV (6%) either way. Those are all in Si, SiGe, SiC or SiO₂, and no other material's, passivant's or step's energy was checked."], "members": [{"member": "H that leaves", "note": "The step is H in the N vacancy → the vacancy + H on a nearby anion, in a cell of charge +2. The two paths differ in whether Ga53–Ga80 changes, so some of the functionals' spread may come from that.", "HSE06": 2.25, "HISS": 2.53, "r²SCAN": 2.2}, {"member": "H₂", "note": "The step is the N vacancy + H₂ → 2 H on its cations, in a cell of charge +1. In HSE06 and r²SCAN the start's H₂ is stretched, so it is bound to the site and not free.", "HSE06": 0.12, "HISS": 0.15, "r²SCAN": 0.07}], "agreement": {"margin": 0.05, "all methods": {"on_each_member's_sign": {"agree": 2, "disagree": 0}, "on_each_pair's_order": {"agree": 1, "disagree": 0}}, "HISS against HSE06": {"on_each_member's_sign": {"agree": 2, "disagree": 0}, "on_each_pair's_order": {"agree": 1, "disagree": 0}, "mean_difference": 0.155, "mean_absolute_difference_as_percent_of_the_mean_size": 13.1, "mean_absolute_difference_in_changes_between_members_as_percent_of_their_mean_size": 11.7}, "r²SCAN against HSE06": {"on_each_member's_sign": {"agree": 2, "disagree": 0}, "on_each_pair's_order": {"agree": 1, "disagree": 0}, "mean_difference": -0.05, "mean_absolute_difference_as_percent_of_the_mean_size": 4.2, "mean_absolute_difference_in_changes_between_members_as_percent_of_their_mean_size": 0.0}}}, {"quantity": "the reverse barrier, in eV", "methods_and_checks": ["Plane-wave PAW DFT, with waves that fade out about a cutoff of 510 eV and end at 561, the one k-point (¼, ¼, ¼) and 0.01 eV of Gaussian smearing. A learned potential proposed each route, and r²SCAN and HSE06 each relaxed its ends and its elastic band, unless a member's note says otherwise. The other hybrids are single points on HSE06's path, and the other functionals on r²SCAN's. Each member has its own lowest route, so the partner atoms can differ, as well as what the series changes. A route has a start and an end. Each is this route's own local minimum, with the reactants or the products side by side, and their lowest form can lie well under it. Against 10 measured activation energies of H₂'s reaction with dangling bonds and of the H's loss, with zero-point terms, HSE06 was 0.35 eV off on average (16% of their size). That missed our marks, but beat predicting no change between like cases. The others' mean misses were: HISS 0.36 eV (17%), r²SCAN 0.39 eV (18%). At the Si and Ge of a channel, its barriers counted from H₂ in the gas were on average 0.33 eV too low (21%), and its energies to free an H atom 0.48 eV too high (18%). Some of the measured barriers count from H₂ dissolved in the oxide, which could move that first error by 0.1 eV (6%) either way. Those are all in Si, SiGe, SiC or SiO₂, and no other material's, passivant's or step's energy was checked."], "members": [{"member": "H that leaves", "note": "The step is H in the N vacancy → the vacancy + H on a nearby anion, in a cell of charge +2. The two paths differ in whether Ga53–Ga80 changes, so some of the functionals' spread may come from that.", "HSE06": 1.37, "HISS": 1.48, "r²SCAN": 1.29}, {"member": "H₂", "note": "The step is the N vacancy + H₂ → 2 H on its cations, in a cell of charge +1. In HSE06 and r²SCAN the start's H₂ is stretched, so it is bound to the site and not free.", "HSE06": 1.88, "HISS": 2.2, "r²SCAN": 1.87}], "agreement": {"margin": 0.05, "all methods": {"on_each_member's_sign": {"agree": 2, "disagree": 0}, "on_each_pair's_order": {"agree": 1, "disagree": 0}}, "HISS against HSE06": {"on_each_member's_sign": {"agree": 2, "disagree": 0}, "on_each_pair's_order": {"agree": 1, "disagree": 0}, "mean_difference": 0.215, "mean_absolute_difference_as_percent_of_the_mean_size": 13.2, "mean_absolute_difference_in_changes_between_members_as_percent_of_their_mean_size": 41.2}, "r²SCAN against HSE06": {"on_each_member's_sign": {"agree": 2, "disagree": 0}, "on_each_pair's_order": {"agree": 1, "disagree": 0}, "mean_difference": -0.045, "mean_absolute_difference_as_percent_of_the_mean_size": 2.8, "mean_absolute_difference_in_changes_between_members_as_percent_of_their_mean_size": 13.7}}}, {"quantity": "the reaction energy, in eV", "methods_and_checks": ["Plane-wave PAW DFT, with waves that fade out about a cutoff of 510 eV and end at 561, the one k-point (¼, ¼, ¼) and 0.01 eV of Gaussian smearing. A learned potential proposed each route, and r²SCAN and HSE06 each relaxed its ends and its elastic band, unless a member's note says otherwise. The other hybrids are single points on HSE06's path, and the other functionals on r²SCAN's. Each member has its own lowest route, so the partner atoms can differ, as well as what the series changes. A route has a start and an end. Each is this route's own local minimum, with the reactants or the products side by side, and their lowest form can lie well under it. Against 10 measured activation energies of H₂'s reaction with dangling bonds and of the H's loss, with zero-point terms, HSE06 was 0.35 eV off on average (16% of their size). That missed our marks, but beat predicting no change between like cases. The others' mean misses were: HISS 0.36 eV (17%), r²SCAN 0.39 eV (18%). At the Si and Ge of a channel, its barriers counted from H₂ in the gas were on average 0.33 eV too low (21%), and its energies to free an H atom 0.48 eV too high (18%). Some of the measured barriers count from H₂ dissolved in the oxide, which could move that first error by 0.1 eV (6%) either way. Those are all in Si, SiGe, SiC or SiO₂, and no other material's, passivant's or step's energy was checked."], "members": [{"member": "H that leaves", "note": "The step is H in the N vacancy → the vacancy + H on a nearby anion, in a cell of charge +2. The two paths differ in whether Ga53–Ga80 changes, so some of the functionals' spread may come from that.", "HSE06": 0.89, "HISS": 1.05, "r²SCAN": 0.91}, {"member": "H₂", "note": "The step is the N vacancy + H₂ → 2 H on its cations, in a cell of charge +1. In HSE06 and r²SCAN the start's H₂ is stretched, so it is bound to the site and not free.", "HSE06": -1.76, "HISS": -2.06, "r²SCAN": -1.8}], "agreement": {"margin": 0.05, "all methods": {"on_each_member's_sign": {"agree": 2, "disagree": 0}, "on_each_pair's_order": {"agree": 1, "disagree": 0}}, "HISS against HSE06": {"on_each_member's_sign": {"agree": 2, "disagree": 0}, "on_each_pair's_order": {"agree": 1, "disagree": 0}, "mean_difference": -0.07, "mean_absolute_difference_as_percent_of_the_mean_size": 17.4, "mean_absolute_difference_in_changes_between_members_as_percent_of_their_mean_size": 17.4}, "r²SCAN against HSE06": {"on_each_member's_sign": {"agree": 2, "disagree": 0}, "on_each_pair's_order": {"agree": 1, "disagree": 0}, "mean_difference": -0.01, "mean_absolute_difference_as_percent_of_the_mean_size": 2.3, "mean_absolute_difference_in_changes_between_members_as_percent_of_their_mean_size": 2.3}}}]}